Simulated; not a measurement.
{"title": "Diffusion of Ni through OsAl, by Os vacancies", "series": ["Guests in OsAl, on the Os site", "Ni in intermetallic compounds, on a host atom's site"], "method": "Plane-wave PAW DFT in our DFT code, in a neutral periodic cell of the ideal crystal, of fixed size, at 0 K, with no zero-point energy or spin–orbit coupling. The learned potential PET-MAD-S 1.6 proposed starting structures, and gives none of the values. r²SCAN relaxed them with quicker settings: a 2×2×2 k-mesh, a smearing of 0.2 eV, coarser grids, larger cores for a host's late metals, and plane waves that fade out around 390 eV. r²SCAN's energies are single points at those structures, on a 5×5×5 mesh (interpolated from a coarser one) with that cutoff at 570 eV and a search for lower electronic and magnetic states, and are extrapolated from a smearing of 0.1 eV to none. PBEsol, RPBE and optB86b-vdW gave single points on the coarse mesh, with spin only where r²SCAN has moments and with those structures stretched to each one's own lattice, and take r²SCAN's correction for the mesh.", "search": "The potential found 8 forms and tried 43 paths between them. r²SCAN then made 7 relaxations, screened the saddles that could matter by single points, and made 3 climbing-image elastic bands, from bent starts. No saddle's vibrations were calculated. The search allows one vacancy, within 5.4 Å of the guest, and at most one host atom on a wrong site, so it leaves out clusters of vacancies. This is diffusion through the perfect lattice, while in a real film grain boundaries are often much faster.", "definitions": "The migration barrier is the highest saddle of the lowest path found on which the guest can travel without end, over the defect's lowest form. The pair has to travel as a whole, so the vacancy must also get round the guest, or leave it and come back. A binding energy is positive where the two attract. The activation energies are the highest saddle over the lone guest on its site, with and without the cost of making the vacancy, and hold at low temperature while few guests are paired. But where a vacancy costs less than the binding energy, most guests on these sites are paired in equilibrium, so the one with equilibrium vacancies counts from the pair, and equals the migration barrier. Clusters aren't allowed for. A guest that prefers another sort of site has to pay that difference too. A removed host atom goes to a reservoir at either of two limits. Each is where the host meets that pure element (hexagonal close-packed Os; face-centred cubic Al) or, if that comes first, where the other element's vacancies cost nothing. Each method has its own limits, which are named as in r²SCAN. These are outer bounds, which ignore antisites, the host's other compounds and any that the guest would form. A relaxation volume is by how much the defect would swell a free crystal, and directions are on the conventional cell's three axes.", "known_errors": "Against measurements, the main method's activation energies with equilibrium vacancies, taken at a pure element's chemical potential or midway between the two and not at these records' narrower limits, were 51% off on average (2.25 eV, and at worst 101% too high, for Mo in MoSi₂) for 10 cases in TiC, ZrC, NbC, NiAl, MoSi₂, TiSi₂, CoSi₂ and TiN, and 9 were too high. That misses our mark for the values. The other functionals erred alike. The cell's size and the search's limits explain a part. The rest, which wasn't tested, is probably that real samples are off stoichiometry, and diffuse by clusters of defects or along boundaries. So diffusion in a real film may be many decades faster. The barrier wasn't checked apart from the other terms. In tests, a final mesh 1.6 times as dense moved 9 barriers by 0.01 eV on average (0.4% of their size, and 0.03 eV at most), and 21 vacancies' formation energies by 0.03 eV on average (1.4% of their size, and 0.13 eV at most). Cells of twice the size moved 14 barriers by 0.09 eV on average (3.0% of their size, and 0.39 eV at most), and 12 vacancies' formation energies by 0.07 eV on average (2.3% of their size, and 0.29 eV at most). VASP in our DFT code's place moved 7 barriers by 0.01 eV on average (0.3% of their size, and 0.02 eV at most), and 4 vacancies' formation energies by 0.01 eV on average (0.3% of their size, and 0.02 eV at most). The search can miss a lower path or form. Of 53 routes that a test searched again, twice as hard and with other potentials, 4 ended with a saddle or a resting form over 0.1 eV lower, and 2 with one that much higher, by up to 23% of the barrier. Binding energies are less sure in proportion. The denser mesh moved 7 of them by 0.03 eV on average (9% of their size, and 0.06 eV at most), and the larger cells moved 10 by 0.04 eV (10%, and 0.14 eV at most).", "doubts": ["Some of these results are doubtful; see the notes after them."], "host": {"name": "OsAl", "structure": "CsCl type", "space_group": "Pm-3m (221)", "r²SCAN lattice constants, Å": [2.998, 2.998, 2.998], "r²SCAN bulk modulus, GPa": 253, "supercell": "108 sites, at least 12.72 Å from their images", "formation energy, eV per atom": {"r²SCAN": -0.44, "PBEsol": -0.35, "RPBE": -0.36, "optB86b-vdW": -0.37}, "r²SCAN mean Bader charges, e": {"Os": -2.29, "Al": 2.29}, "r²SCAN chemical potentials, in eV from the pure elements'": {"Os-rich": {"Os": 0.0, "Al": -0.89}, "Al-rich": {"Os": -0.89, "Al": 0.0}}}, "values": {"migration barrier, eV": {"r²SCAN": 3.03, "PBEsol": 3.14, "RPBE": 2.87, "optB86b-vdW": 2.94}, "vacancy's formation energy, eV": {"against pure Os": {"r²SCAN": 1.46, "PBEsol": 1.39, "RPBE": 1.25, "optB86b-vdW": 1.36}, "Os-rich": {"r²SCAN": 1.46, "PBEsol": 1.39, "RPBE": 1.25, "optB86b-vdW": 1.36}, "Al-rich": {"r²SCAN": 0.57, "PBEsol": 0.69, "RPBE": 0.53, "optB86b-vdW": 0.63}}, "activation energy with equilibrium vacancies, eV": {"Os-rich": {"r²SCAN": 4.33, "PBEsol": 4.36, "RPBE": 3.96, "optB86b-vdW": 4.14}, "Al-rich": {"r²SCAN": 3.45, "PBEsol": 3.66, "RPBE": 3.24, "optB86b-vdW": 3.4}}, "binding energy of the lowest pair, eV": {"r²SCAN": 0.16, "PBEsol": 0.17, "RPBE": 0.16, "optB86b-vdW": 0.16}, "activation energy at a fixed concentration of vacancies, eV": {"r²SCAN": 2.87, "PBEsol": 2.97, "RPBE": 2.71, "optB86b-vdW": 2.77}, "r²SCAN binding energy of a pair 5.19 Å apart, partly with the quicker settings, eV": 0.04, "the path's highest hop that moves the guest": {"in which": "the guest moves 3.12 Å", "its top over the lowest pair, eV": {"r²SCAN": 2.3, "PBEsol": 2.32, "RPBE": 2.09, "optB86b-vdW": 2.18}}, "directions": "That barrier is for travel in all three dimensions.", "agreement": "r²SCAN, PBEsol, RPBE and optB86b-vdW put the migration barrier from 2.87 to 3.14 eV, a spread of 9% of r²SCAN's value."}, "rates": {"about": "Each is log₁₀ of a rate in s⁻¹, as ν exp(−E/kT) with that functional's energy. ν is 2.9 THz, the frequency in a sine-shaped well of the limiting hop's r²SCAN height, length and mass. That leaves out the entropy and the number of equivalent hops, which can add two or more decades, and an error of 0.1 eV is 0.75 decades at 400 °C.", "one pair's passages over the highest saddle": {"100 °C": {"r²SCAN": -28.5, "PBEsol": -30.0, "RPBE": -26.3, "optB86b-vdW": -27.2}, "400 °C": {"r²SCAN": -10.2, "PBEsol": -11.1, "RPBE": -9.0, "optB86b-vdW": -9.5}, "800 °C": {"r²SCAN": -1.8, "PBEsol": -2.3, "RPBE": -1.0, "optB86b-vdW": -1.3}}}, "the lowest form, in r²SCAN": {"form": "The guest is on a site of Os, 0.06 Å from its centre. Empty site: Os (3.1 Å from the guest).", "guest's nearest atoms' distances, Å": {"Al": [2.56, 2.56, 2.56, 2.56, 2.64, 2.64, 2.64, 2.64], "Os": [2.96, 2.96, 2.96, 2.96, 2.97]}, "guest's Bader charge, e": -1.01, "guest's Bader volume, Å³": 16.5, "guest's moment, μB": 0.0, "relaxation volume, Å³": -4.1, "atoms around the guest (x y z from it, Å)": "Al -1.50 -1.50 -1.44; Al 1.50 -1.50 -1.44; Al -1.50 1.50 -1.44; Al 1.50 1.50 -1.44; Al 1.49 1.49 1.58; Al -1.49 1.49 1.58; Al -1.49 -1.49 1.58; Al 1.49 -1.49 1.58; Os -2.95 0.00 0.08; Os 0.00 2.95 0.08; Os 0.00 -2.95 0.08; Os 2.96 0.00 0.08; Os 0.00 0.00 -2.97"}, "the highest saddle, in r²SCAN": {"on a hop in which": "an atom of Os moves 3.04 Å", "that atom's nearest atoms' distances, Å": {"Al": [2.39, 2.4, 2.41, 2.41]}, "guest's nearest atoms' distances, Å": {"Al": [2.58, 2.58, 2.6, 2.6, 2.6, 2.6, 2.61, 2.62], "Os": [2.89, 2.95, 2.97, 3.02, 3.02]}, "guest's Bader charge, e": -0.9, "guest's Bader volume, Å³": 15.7, "guest's moment, μB": 0.0, "relaxation volume, Å³": -0.2, "atoms around the guest (x y z from it, Å)": "Al 1.47 -1.53 -1.47; Al 1.47 1.53 -1.47; Al 1.46 -1.67 1.35; Al 1.46 1.67 1.35; Al -1.56 -1.48 -1.47; Al -1.56 1.48 -1.47; Al -1.47 1.48 1.58; Al -1.47 -1.48 1.58; Os 2.89 0.00 0.05; Os -0.01 0.00 -2.95; Os -2.97 0.00 0.09; Os -0.09 -3.01 0.00; Os -0.09 3.01 0.00; Os 1.44 0.00 3.09"}, "path": {"about": "Energies here are r²SCAN's with the quicker settings, over form A, which is the lowest with the final ones. These hops can be repeated without end, and each round advances the guest by 1.73 Å along [1 -1 1] on average.", "forms": {"A": {"energy, eV": 0.0, "form": "The guest is on a site of Os, 0.06 Å from its centre. Empty site: Os (3.1 Å from the guest)."}, "B": {"energy, eV": 0.14, "form": "The guest is on a site of Os, 0.01 Å from its centre. Empty site: Os (4.2 Å from the guest)."}}, "hops": [{"from": "A", "to": "B", "in which": "an atom of Os moves 3.04 Å", "top, eV": 3.08}, {"from": "B", "to": "A", "in which": "an atom of Os moves 3.04 Å", "top, eV": 3.08}, {"from": "A", "to": "A", "in which": "the guest moves 3.12 Å", "top, eV": 2.31}]}, "notes_on_the_results": {"doubts": ["A host atom's hop limits the path, and atoms can take wrong sites well under its top. Cycles with two host atoms on wrong sites weren't tried, so the barrier is an upper bound."]}, "run_times": ["r²SCAN relaxation of the perfect supercell, in our DFT code (108 atoms): 31 s on 16 vCPUs (AMD EPYC).", "r²SCAN single points at the full cutoff, on the fine mesh with a search for lower electronic states, and on the coarse mesh, in our DFT code, 6 runs (107 to 108 atoms): 37 to 52 s each on one H100.", "single points in PBEsol, RPBE, optB86b-vdW, in our DFT code, 4 runs (107 to 108 atoms): 13 to 24 s each on one H100.", "relaxations of a reference crystal or molecule in each functional, in our DFT code, 8 runs (1 to 2 atoms): 6 to 21 s each on 8 vCPUs (AMD EPYC).", "a search for forms and paths with the learned potential PET-MAD-S 1.6, which only proposes structures (107 atoms): 706 s on 8 vCPUs (AMD EPYC).", "a stretch of the search for the lowest path, which is many r²SCAN relaxations and elastic bands, in our DFT code (107 atoms): 64 s on one H100.", "a search for single sites' forms with the learned potential PET-MAD-S 1.6, which only proposes structures, 2 runs (107 to 108 atoms): 102 to 306 s each on 4 vCPUs (AMD EPYC, Intel Xeon).", "r²SCAN relaxations of one site, in our DFT code, 2 runs (107 to 108 atoms): 28 to 149 s each on 8 vCPUs (AMD EPYC, AMD EPYC 9755)."]}